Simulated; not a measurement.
{"formula": "K4NaCu3F12", "space_group": "Im-3m", "property": "relaxed structure and formation energy", "method": {"name": "r²SCAN", "program": "dft", "known_error": "On oxides and halides in our tests, it missed measured formation enthalpies by 0.07 eV per atom and volumes by 1% on average. Its competing phases and elements may have used any of our builds. Put on one zero, their energies agreed within 0.13 meV per atom in nine of ten, but about one magnetic run in fifty ended in another state."}, "notes": ["A learned potential took the relaxation's first steps, and DFT finished it. No distortion of lower symmetry was looked for, except any that an order of spins or orbitals brings, so the crystal may be unstable against one.", "The hull is built from a list of measured and predicted phases of these elements, in the same method. Most of those were relaxed by a learned potential and then loosely by DFT, which in a few left the potential's cell as it was.", "In our tests the cohesive energies of 22 transition metals missed by 0.4 eV per atom on average, and a compound carries its elements' errors in proportion.", "A label such as F1 counts that element's sites, in the structure's order.", "The formation energy is relative to bcc K, bcc Na, fcc Cu and F₂ molecules.", "Our list of phases has no other structure of this formula, so none was compared.", "r²SCAN can choose the wrong magnetic order, or give one to a crystal that really has none."], "caution": "Some of these results are doubtful; see the notes after them.", "structure": {"cell": {"a": 8.104}, "sites": [["K", "8c", 0.25, 0.25, 0.25], ["Na", "2a", 0, 0, 0], ["Cu", "6b", 0, 0.5, 0.5], ["F", "12d", 0.25, 0, 0.5], ["F", "12e", 0.2707, 0, 0]], "relaxed_in": "r²SCAN", "before_relaxation": {"source": "a calculated one from the Alexandria database", "space_group": "Im-3m", "cell": {"a": 8.246}, "sites": [["K", "8c", 0.25, 0.25, 0.25], ["Na", "2a", 0, 0, 0], ["Cu", "6b", 0, 0.5, 0.5], ["F", "12d", 0.25, 0, 0.5], ["F", "12e", 0.2705, 0, 0]]}}, "values": {"formation_energy_eV_per_atom": -2.511, "energy_above_hull_meV_per_atom": 0, "cohesive_energy_eV_per_atom": 3.85, "band_gap_eV": 0.21, "density_g_per_cm3": 3.73, "volume_Å3_per_atom": 13.31, "magnetic_order": "antiferromagnetic", "kind_of_order_is_decided_in_this_method": true, "net_moment_μB_per_formula_unit": 0.0, "dimensions_of_bonding": 3, "is_polar": false, "nearest_neighbours_Å": {"Cu–F": 1.86, "Na–F": 2.19, "K–F": 2.87}, "neighbours": {"K": "12 F at 2.87 Å [KF₁₂ cuboctahedron]", "Na": "6 F at 2.19 Å [NaF₆ octahedron]", "Cu": "6 F (2 at 1.86 and 4 at 2.03 Å) [CuF₆ octahedron]", "F1": "2 Cu at 2.03 Å (180° apart) and 4 K at 2.87 Å", "F2": "1 Cu at 1.86 Å, 1 Na at 2.19 Å and 4 K at 2.87 Å"}, "shortest_distances_of_other_pairs_Å": {"K–Na": 3.51, "K–Cu": 3.51}, "lowest_mixture_of_other_formulas": [{"formula": "KCuF3", "space_group": "I4/mcm", "share_of_atoms": 0.5, "formation_energy_eV_per_atom": -2.39, "structure_is_from": "the Materials Project"}, {"formula": "K2NaCuF6", "space_group": "Fm-3m", "share_of_atoms": 0.5, "formation_energy_eV_per_atom": -2.602, "structure_is_from": "the Materials Project"}], "energy_above_that_mixture_meV_per_atom": -15}, "notes_on_the_results": {"notes": ["Through its 6 F, Na shares corners with 6 Cu. Through its 6 F, Cu shares corners with 2 Na and 4 Cu (Cu–F–Cu 180°). That count leaves out K.", "The relaxed crystal is itself among the listed phases, one from Alexandria.", "In its magnetic order, a distortion strains the crystal by up to 1.0% and shifts atoms by up to 0.07 Å, which is averaged out in the structure that is given. Before that averaging, 2/3 of Cu has 6 F (2 at 1.86, 2 at 2.01 and 2 at 2.10 Å) and 1/3 has 6 F (2 at 1.86 and 4 at 1.97 Å).", "Whether the band gap is direct is left open, since the calculated cell, of 40 atoms, is nearly 8 copies of a smaller one, whose bands it folds together.", "Without a U, the gap in r²SCAN of a compound with moments on an open d shell can be several times too narrow."]}, "run_times": {"relaxation_and_ground_state": ["The learned potential PET-MAD, first guess at the structure, which DFT may not use (20 atoms): 14 s on 4 vCPUs (AMD EPYC).", "r²SCAN single point, 5 runs: from 5 s (20 atoms, 4×4×4 k-mesh, light settings) to 15 s (40 atoms, 32 k-points, spin-polarised, light settings) on 4 vCPUs (Intel Xeon), summing to 51 s.", "r²SCAN single point, 7 runs (spin-polarised): from 6 s (20 atoms, 7×7×7 k-mesh) to 2.6 min (40 atoms, 256 k-points) on 16 vCPUs, summing to 4.3 min.", "r²SCAN relaxation, 3 runs (spin-polarised): from 7 s (20 atoms, 6×6×6 k-mesh, 5 steps) to 1.9 min (40 atoms, 5×5×5 k-mesh, 6 steps) on 16 vCPUs, summing to 2.5 min.", "r²SCAN single point with band energies, 3 runs (40 atoms, 256 k-points, spin-polarised): from 2.0 min (bands at 24 k-points) to 5.2 min (bands at 54 k-points) on 16 vCPUs (Intel Xeon), summing to 9.4 min.", "Together these used 4.4 vCPU-hours."]}}